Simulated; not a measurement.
{"formula": "Cs3ReH8", "space_group": "I-42m", "property": "electric field gradients and quadrupole couplings", "method": {"name": "r²SCAN", "program": "dft", "known_error": "In our tests on 74 crystals, 83 quadrupole couplings of various elements lay typically 10% from the measured ones, and within 25% four times in five, though small ones can be far off."}, "notes": ["The gradients are for atoms at rest. Vzz is the tensor's principal value of largest size. A coupling is the size of eQVzz/h, for the isotope's tabulated quadrupole moment Q (Stone, IAEA, INDC(NDS)-0833, 2021). A site's number counts its element's sites in the structure's order. The gradients are calculated with harder PAW data than usual, which can change the gradients at elements other than Re by about a tenth.", "Spin–orbit coupling is left out, which can move the gradients at and beside Re. In our tests it moved some heavy elements' by next to nothing, and Bi's in Bi₂Se₃ by over half.", "Our tests had no ²H.", "The remaining notes are on the crystal's structure and ground state.", "The gap in r²SCAN is typically 20 to 30% too narrow, by our tests."], "structure": {"cell": {"a": 6.891, "c": 8.612}, "sites": [["Cs", "2a", 0, 0, 0], ["Cs", "4d", 0, 0.5, 0.25], ["Re", "2b", 0, 0, 0.5], ["H", "8i", 0.1, 0.1, 0.338], ["H", "8i", 0.173, 0.173, 0.5512]], "relaxed_in": "r²SCAN", "starting_structure": "a guess, made by putting other elements into another crystal's structure, and relaxing or resizing it with learned potentials"}, "values": {"sites": {"Cs1": {"Vzz_1e21_V_per_m2": -9.15, "asymmetry": 0.0, "isotope": "133Cs", "quadrupole_coupling_size_MHz": 0.759, "highest_NQR_line_MHz": 0.163}, "Cs2": {"Vzz_1e21_V_per_m2": 6.76, "asymmetry": 0.0, "isotope": "133Cs", "quadrupole_coupling_size_MHz": 0.56, "highest_NQR_line_MHz": 0.12}, "Re": {"Vzz_1e21_V_per_m2": 14.7, "asymmetry": 0.0, "Vzz_axis": "along c", "isotope": "187Re", "quadrupole_coupling_size_MHz": 688, "highest_NQR_line_MHz": 206}, "H1": {"Vzz_1e21_V_per_m2": 1.24, "asymmetry": 0.02, "isotope": "2H", "quadrupole_coupling_size_MHz": 0.086, "highest_NQR_line_MHz": 0.065}, "H2": {"Vzz_1e21_V_per_m2": 1.12, "asymmetry": 0.14, "isotope": "2H", "quadrupole_coupling_size_MHz": 0.077, "highest_NQR_line_MHz": 0.061}}}, "ground_state": {"method": "r²SCAN", "program": "dft", "energy_above_hull_meV_per_atom": 0, "magnetic_order": "none"}, "notes_on_the_results": {"notes": ["By Löwdin's projections, Re's d orbitals hold 6.11 electrons, and dxy + dx²−y² − (dxz + dyz)/2 − dz² is +0.59, with z along the axis of Vzz. These counts move charge from anions to cations, so they compare only between sites with like neighbours, and to about 0.03 electron. A positive imbalance makes Vzz more positive, but uneven p orbitals, which aren't counted, often outweigh it."]}, "run_times": {"this_property": ["r²SCAN single point with electric field gradients (12 atoms, 192 k-points, 800 eV cutoff): 36 s on 4 vCPUs (Intel Xeon).", "r²SCAN single point (12 atoms, 192 k-points): 7 s on 4 vCPUs (AMD EPYC).", "Together these used 2.9 vCPU-minutes."]}}